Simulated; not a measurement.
{"formula": "MnNiGa", "space_group": "P6_3/mmc", "property": "electric field gradients and quadrupole couplings", "method": {"name": "r²SCAN", "program": "our DFT code", "known_error": "In our tests on 74 crystals, none a known magnet or with a U, 83 quadrupole couplings lay typically 10% from the measured ones, but small ones can be far off, and in four salts with nearly degenerate d orbitals Fe's Mössbauer splittings were mostly 1.6 to 3 times too large."}, "notes": ["The gradients are for atoms at rest. Vzz is the tensor's principal value of largest size. A coupling is the size of eQVzz/h, for the isotope's tabulated quadrupole moment Q (Stone, IAEA, INDC(NDS)-0833, 2021).", "The gradient at Ni is less sure than the known error says. In our repeats of gradients over 0.3 × 10²¹ V/m² that passed our other checks, our DFT code's and VASP's sizes differed by over a quarter at 17 of 48 sites of Ni and 12 of 44 of Ir, against 4% of all others.", "The gradients are those of the magnetic state, whose order, uneven filling of the orbitals or slight distortion can give a site a gradient or an asymmetry that the structure's symmetry forbids. Where it makes a site's atoms differ, the largest is given. An NQR line leaves out the hyperfine field of that order, which would split it.", "The remaining notes are on the crystal's structure and ground state.", "r²SCAN can give a metal moments that are too large, or that the real one lacks, and can choose the wrong order.", "r²SCAN's large moments on Mn made several metals' volumes over 5% too large in our tests."], "caution": "Some of these results are doubtful; see the notes after them.", "structure": {"cell": {"a": 4.106, "c": 5.329}, "sites": [["Mn", "2a", 0, 0, 0], ["Ni", "2c", "1/3", "2/3", 0.25], ["Ga", "2d", "1/3", "2/3", 0.75]], "relaxed_in": "r²SCAN", "starting_structure": "a calculated one from the Materials Project"}, "values": {"sites": {"Mn": {"Vzz_1e21_V_per_m2": -2.24, "asymmetry": 0.0, "isotope": "55Mn", "quadrupole_coupling_size_MHz": 17.9, "highest_NQR_line_MHz": 5.37}, "Ni": {"Vzz_1e21_V_per_m2": 3.01, "asymmetry": 0.0, "isotope": "61Ni", "quadrupole_coupling_size_MHz": 11.8, "highest_NQR_line_MHz": 5.9}, "Ga": {"Vzz_1e21_V_per_m2": 8.32, "asymmetry": 0.0, "Vzz_axis": "along c", "isotope": "69Ga", "quadrupole_coupling_size_MHz": 34.4, "highest_NQR_line_MHz": 17.2}}}, "ground_state": {"method": "r²SCAN", "program": "our DFT code", "energy_above_hull_meV_per_atom": 0, "magnetic_order": "ferromagnetic"}, "notes_on_the_results": {"notes": ["By Löwdin's projections, Ga's p orbital along the axis of Vzz holds 0.85 electrons, and the two across it 1.00 each on average. These counts move charge from anions to cations, so they compare only between sites with like neighbours, and to about 0.03 electron. In our tests an imbalance of under 0.2 electron followed the gradient poorly.", "At Mn and Ni, a coarser mesh of k-points may change the gradient by up to a quarter, or by 0.04 × 10²¹ V/m² where it is small."]}, "run_times": {"this_property": ["Our DFT code, r²SCAN single point with electric field gradients, 2 runs (6 atoms, spin-polarised): 26 s (3,072 k-points) and 46 s (6,400 k-points) on 16 vCPUs (AMD EPYC).", "Our DFT code, r²SCAN single point (6 atoms, 1,296 k-points, spin-polarised): 48 s on 4 vCPUs (AMD EPYC).", "Together these used 22 vCPU-minutes."]}}